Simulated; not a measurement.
{"formula": "BaSr2In2As4", "space_group": "C2/m", "property": "orbital make-up of the electronic states", "method": {"name": "r²SCAN+rVV10, with Löwdin's projections of the states", "program": "our DFT code", "known_error": "In our tests on 61 crystals, our DFT code and VASP agreed within 0.05 eV on a centre and 1 point on a share nine times in ten, but another choice of orbitals often changes a share by 10 to 60% of itself, and typically moves a centre by 0.1 eV, or by 0.3 for an early metal's d and 0.7 for a metal's p."}, "notes": ["Our DFT code projects the states on free atoms' orbitals, made orthogonal by Löwdin's method, and our own script averages over energy, so counts and shares are approximate.", "A shell's centre is the mean energy of the middle 80% of its filled states, over all its element's atoms, and its marks are the means around their 10% and 90% points. Its count includes its share of the bonds, so a formally empty shell has one too.", "Energies are from the valence-band top, and states are counted down to −17 eV. A shell may have gaps between its marks, so its centre is a mean and needn't be a level. Weight in a distant band can pull a mark far out, and the centre too.", "The shares of the highest filled and the lowest empty state are means over any states that are degenerate with them. Those within 0.3 eV can differ, since a flatter band nearby can outweigh that state.", "The rest of the states lies in shells that aren't named, such as most elements' outer s, or in no orbital, as between the atoms. Most metals' empty p shells aren't projected on, so their neighbours' counts and shares take in part of that weight.", "The empty d shells of Ba and Sr are projected on for the shares, and not for the counts.", "The d shells of Ba and Sr are wide enough to take in part of the neighbours' states, so their weight in the filled states can be too high.", "These states are calculated without spin–orbit coupling, which would split Ba 5p and In 5p."], "caution": "The crystal's structure or ground state is in some doubt; see the notes after the results.", "structure": {"cell": {"a": 16.638, "b": 4.332, "c": 7.685, "beta": 109.43}, "sites": [["Ba", "2a", 0, 0, 0], ["Sr", "4i", 0.1253, 0, 0.545], ["In", "4i", 0.3298, 0, 0.011], ["As", "4i", 0.219, 0, 0.2204], ["As", "4i", 0.4734, 0, 0.2974]], "relaxed_in": "r²SCAN+rVV10", "starting_structure": "a calculated one from the Alexandria database"}, "values": {"filled_shells": {"Ba 5p": {"electrons_per_atom": 6.0, "centre_eV": -13.49, "lower_mark_eV": -13.7, "upper_mark_eV": -12.2}, "In 5s": {"electrons_per_atom": 1.2, "centre_eV": -6.19, "lower_mark_eV": -11.3, "upper_mark_eV": -2.6}, "In 5p": {"electrons_per_atom": 1.8, "centre_eV": null, "lower_mark_eV": null, "upper_mark_eV": -1.6}, "As 4s": {"electrons_per_atom": 1.7, "centre_eV": -10.42, "lower_mark_eV": -11.9, "upper_mark_eV": -6.4}, "As 4p": {"electrons_per_atom": 4.3, "centre_eV": -2.37, "lower_mark_eV": -5.0, "upper_mark_eV": -0.9}}, "shares_within_0.3_eV_of_the_valence_band_top_percent": {"As 4p": 68, "Sr 4d": 10, "In 5s": 7, "In 5p": 5, "As 4s": 3, "Ba 5d": 3, "the rest": 4}, "shares_within_0.3_eV_of_the_conduction_band_bottom_percent": {"In 5s": 27, "As 4p": 24, "In 5p": 16, "As 4s": 9, "Ba 5d": 8, "Sr 4d": 8, "the rest": 9}, "shares_of_the_highest_filled_state_percent": {"As 4p": 68, "Sr 4d": 9, "In 5p": 7, "In 5s": 7, "As 4s": 4, "Ba 5d": 1, "the rest": 4}, "shares_of_the_lowest_empty_state_percent": {"In 5s": 28, "As 4p": 20, "In 5p": 17, "Ba 5d": 10, "As 4s": 8, "Sr 4d": 7, "the rest": 9}}, "ground_state": {"method": "r²SCAN+rVV10", "program": "our DFT code", "energy_above_hull_meV_per_atom": 90, "magnetic_order": "none"}, "notes_on_the_results": {"notes": ["Part of In 5p lies far down, among the s bands, which pull its lower mark down to −11.4 eV, and can pull its centre too, which comes out at −4.98 eV, so neither is given as a value.", "The highest energy at which Ba 5p holds most of the states is −13.16 eV, and the next band begins 1.00 eV above that.", "The remaining notes are on the crystal's structure and ground state.", "In r²SCAN+rVV10, a gap as narrow as this crystal's is often half the real one, or less."]}, "run_times": {"this_property": ["Our DFT code, r²SCAN+rVV10 single point with density of states, 2 runs (9 atoms, 196 k-points, 1,352-point k-mesh for the density of states): 43 to 50 s each on 16 vCPUs (AMD EPYC).", "Of these, the runs added for the analysis of the shells (methods run: r²SCAN+rVV10) used 13 vCPU-minutes.", "Of these, the runs added for the analysis of the band edges (methods run: r²SCAN+rVV10) used 11 vCPU-minutes.", "A calculation may also rest on runs that weren't added for it."]}}